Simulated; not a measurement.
{"formula": "Co4B6O13", "space_group": "I-43m", "property": "relaxed structure and formation energy", "method": {"name": "r²SCAN+U (U = 2.3 eV on Co)", "program": "dft", "known_error": "On oxides and halides with a U in our tests, it missed measured formation enthalpies by 0.03 eV per atom and volumes by 1% on average. Its competing phases and elements may have used any of our builds. Put on one zero, their energies agreed within 0.13 meV per atom in nine of ten, but about one magnetic run in fifty ended in another state."}, "notes": ["A learned potential took the relaxation's first steps, and DFT finished it. No distortion of lower symmetry was looked for, except any that an order of spins or orbitals brings, so the crystal may be unstable against one.", "The hull is built from a list of measured and predicted phases of these elements, in the same method. Most of those were relaxed by a learned potential and then loosely by DFT, which in a few left the potential's cell as it was.", "The energies of the metals with a U, and of O₂, F₂ and Cl₂, each have a shift that is fitted to measured formation enthalpies.", "A label such as O1 counts that element's sites, in the structure's order.", "The formation energy is relative to Co's fitted energy, α-rhombohedral B and O₂'s fitted energy.", "Our list of phases has no other structure of this formula, so none was compared.", "In our tests on oxides, the gap in r²SCAN with a U missed measured ones by 0.5 eV on average, and was about as often too wide as too narrow.", "r²SCAN+U can choose the wrong magnetic order, or give one to a crystal that really has none."], "caution": "Some of these results are doubtful; see the notes after them.", "values": {"formation_energy_eV_per_atom": -2.239, "energy_above_hull_meV_per_atom": 0, "band_gap_eV": 3.64, "gap_is_direct": false, "least_direct_gap_eV": 3.72, "density_g_per_cm3": 4.02, "volume_Å3_per_atom": 9.13, "magnetic_order": "antiferromagnetic", "kind_of_order_is_decided_in_this_method": true, "net_moment_μB_per_formula_unit": 0.0, "dimensions_of_bonding": 3, "is_polar": false, "nearest_neighbours_Å": {"B–O": 1.47, "Co–O": 1.98}, "neighbours": {"Co": "4 O (3 at 1.98 and 1 at 1.99 Å) [CoO₄, with angles of 95 and 121°]", "B": "4 O at 1.47 Å", "O1": "4 Co at 1.99 Å", "O2": "2 B at 1.47 Å (128° apart) and 1 Co at 1.98 Å"}, "shortest_distances_of_other_pairs_Å": {"Co–Co": 3.25}, "lowest_mixture_of_other_formulas": [{"formula": "Co2B2O5", "space_group": "P-1", "share_of_atoms": 0.652, "formation_energy_eV_per_atom": -2.065, "structure_is_from": "the Materials Project"}, {"formula": "CoB4O7", "space_group": "Pbca", "share_of_atoms": 0.348, "formation_energy_eV_per_atom": -2.457, "structure_is_from": "the Materials Project"}], "energy_above_that_mixture_meV_per_atom": -37}, "measured": ["Measured at an unlisted temperature: a = 7.483 Å (Rowsell et al., Journal of Solid State Chemistry, 2003; COD 1511592). The relaxed volume is 0.2% larger. In the measured cell, the relaxed fractional coordinates put every atom within 0.01 Å of its measured place.", "Measurements find no magnetic order, down to 0.4 K, by heat capacity, on a single crystal (Hagiwara et al., arXiv:0907.1460, 2009).", "The measured Weiss temperature is −190 K, fitted above 100 K, from the magnetic susceptibility, on a single crystal (Hagiwara et al., arXiv:0907.1460, 2009).", "Measured: volume 9.11 Å³/atom (diffraction)."], "structure": {"cell": {"a": 7.488}, "sites": [["Co", "8c", 0.1536, 0.1536, 0.1536], ["B", "12d", 0.25, 0.5, 0], ["O", "2a", 0, 0, 0], ["O", "24g", 0.1409, 0.1409, 0.4171]], "relaxed_in": "r²SCAN+U (U = 2.3 eV on Co)", "before_relaxation": {"source": "a measured one from the Crystallography Open Database", "space_group": "I-43m", "cell": {"a": 7.483}, "sites": [["Co", "8c", 0.1534, 0.1534, 0.1534], ["B", "12d", 0.25, 0.5, 0], ["O", "2a", 0, 0, 0], ["O", "24g", 0.1407, 0.1407, 0.4164]]}}, "notes_on_the_results": {"notes": ["Through its 4 O, Co shares corners with 3 Co (Co–O–Co 109°) and 6 B. Through its 4 O, B shares corners with 4 Co and 4 B (B–O–B 128°).", "The relaxed crystal is itself among the listed phases, one from the Materials Project, and the Materials Project or the COD lists a sample in its space group.", "Occupations of the d shells' natural orbitals, out of 1 for each spin, with U = 2.3 eV on Co: Co, majority 1.00 × 2, 0.99 × 3 and minority 1.00, 0.99, 0.10, 0.09 × 2.", "The electrons with a U may settle in several states, and this is the lowest that a search found in this cell.", "The band gap is indirect, from a point near k = (0.46, 0.08, 0.06) to Γ. The least direct gap lies at Γ. Here k is in the reciprocal axes of the conventional cell."]}, "run_times": {"relaxation_and_ground_state": ["r²SCAN+U single point, 13 runs: from 6 s (23 atoms, 4×4×4 k-mesh, light settings) to 28 s (23 atoms, 6×6×6 k-mesh, spin-polarised) on 4 vCPUs (AMD EPYC), summing to 3.0 min.", "r²SCAN+U single point, 4 runs (spin-polarised): from 17 s (46 atoms, 32 k-points, light settings) to 39 s (23 atoms, 6×6×6 k-mesh) on 16 vCPUs (AMD EPYC), summing to 1.7 min.", "r²SCAN+U search for the lowest filling of the orbitals, 2 runs (23 atoms, 3×3×3 k-mesh, spin-polarised, light settings): 13 to 64 s each on 4 vCPUs (AMD EPYC).", "r²SCAN+U relaxation (23 atoms, 4×4×4 k-mesh, spin-polarised, 6 steps): 14 s on 16 vCPUs (AMD EPYC).", "r²SCAN+U single point with band energies, 3 runs (23 atoms, 6×6×6 k-mesh, spin-polarised): from 24 s (bands at 19 k-points) to 34 s (bands at 93 k-points) on 16 vCPUs (AMD EPYC), summing to 87 s.", "Together these used 71 vCPU-minutes."]}}